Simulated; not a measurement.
{"material": "an amorphous solid of 20.0% Na₂O, 80.0% SiO₂ by moles", "nominal_atomic_percent": {"Na": 13.33, "O": 60.0, "Si": 26.67}, "how_its_cells_were_made": "The learned potential PET-MAD-S 1.6 cooled 6 melts of about 100 atoms (starting temperature 3900 to 4400 K) at 85 to 96 K/ps, with its pressure corrected to DFT's, to 45% of their starting temperature, and then to 300 K in a few ps. VASP, in r²SCAN+rVV10 without spin, then relaxed each glass's atoms and volume at 0 K. Springs kept the hot anions from pairing. So fast a quench leaves more disorder than a real glass has, and the composition may really crystallise or unmix.", "cell": "Number 3 of 6. One cell's values scatter about the glass's.", "atoms_in_the_cell": {"Na": 12, "O": 58, "Si": 26}, "structure": {"method": "A learned potential's quench, last relaxed in r²SCAN+rVV10 by our DFT code.", "cubic_cell_side_angstrom": 11.184, "positions_angstrom": {"Na": [[10.43, 8.8, 6.01], [3.47, 4.09, 1.68], [4.83, 5.82, 4.39], [4.99, 10.25, 0.36], [6.23, 3.37, 5.84], [8.88, 7.62, 3.31], [9.54, 1.51, 10.15], [10.34, 0.71, 6.35], [3.88, 3.68, 9.06], [6.97, 7.64, 5.71], [2.31, 10.23, 8.45], [7.73, 0.22, 4.85]], "O": [[0.02, 5.47, 6.46], [4.96, 8.18, 1.34], [1.09, 10.4, 6.51], [3.43, 0.17, 1.87], [6.6, 7.17, 3.38], [7.4, 1.89, 3.03], [8.8, 9.97, 3.33], [0.88, 9.73, 3.99], [9.15, 6.9, 5.58], [5.14, 1.1, 3.62], [8.84, 10.32, 6.76], [6.83, 6.24, 0.9], [1.72, 3.78, 5.17], [10.33, 2.64, 7.55], [10.77, 5.64, 2.69], [7.92, 2.47, 8.56], [3.05, 11.03, 4.57], [7.24, 8.75, 8.11], [1.39, 1.49, 0.79], [1.12, 10.28, 1.42], [9.72, 4.39, 4.68], [7.05, 6.34, 9.42], [3.08, 8.0, 8.21], [5.52, 3.75, 3.78], [8.61, 10.6, 9.49], [6.64, 0.17, 7.97], [7.92, 2.34, 0.45], [9.12, 3.67, 2.28], [9.57, 0.98, 1.93], [0.13, 7.99, 2.19], [7.55, 10.73, 0.91], [8.68, 4.6, 6.99], [3.08, 7.37, 11.0], [5.95, 1.58, 10.08], [11.02, 6.28, 0.16], [2.77, 2.21, 3.38], [5.46, 2.53, 1.38], [0.84, 1.17, 4.82], [4.08, 5.97, 8.81], [0.61, 2.21, 9.6], [5.35, 2.56, 7.68], [0.3, 3.12, 3.14], [8.25, 2.11, 5.98], [11.06, 3.63, 0.37], [2.72, 8.46, 2.44], [10.79, 4.66, 9.21], [6.28, 4.13, 10.62], [4.42, 6.08, 2.13], [2.53, 3.65, 10.87], [4.98, 6.93, 6.38], [2.6, 5.88, 6.49], [2.04, 6.18, 1.72], [9.71, 9.8, 0.67], [1.59, 3.78, 7.72], [8.79, 4.96, 10.86], [7.62, 8.5, 10.67], [2.86, 10.79, 10.56], [5.21, 8.24, 9.72]], "Si": [[5.86, 6.98, 2.01], [1.5, 10.82, 5.05], [10.3, 4.21, 3.21], [8.55, 2.22, 1.95], [3.59, 0.78, 3.36], [6.4, 1.72, 8.47], [6.76, 7.92, 9.42], [10.4, 4.91, 10.77], [1.4, 2.56, 4.16], [0.25, 3.35, 8.51], [8.37, 9.88, 10.93], [1.46, 4.76, 6.43], [3.4, 7.29, 1.48], [5.85, 2.44, 3.0], [3.81, 7.41, 9.59], [0.48, 6.5, 1.64], [7.25, 5.43, 10.76], [1.24, 2.79, 11.05], [8.73, 2.97, 7.2], [6.37, 2.63, 0.04], [1.25, 9.13, 2.52], [8.95, 10.62, 1.93], [2.21, 0.08, 0.73], [3.75, 6.7, 7.31], [7.87, 10.28, 8.0], [9.63, 5.45, 5.93]]}}, "density": {"method": "The volume that VASP's r²SCAN+rVV10 gave after the learned potential's quench.", "known_error": "It was 4% from the measured density (root mean square) in 45 oxide glasses and dense films.", "g_per_cm3": 2.3}, "thermal_conductivity": {"method": "Calculated by the harmonic theory of Allen and Feldman, in r²SCAN+rVV10 without spin, by our plane-wave PAW DFT code. That relaxed the cell's atoms again at its volume, to 0.003 eV/Å, and found its force constants by perturbation theory, at 500 eV and Γ. They were interpolated to 4×4×4 wavevectors, with the long-ranged forces of the Born charges. A mode's diffusivity sums its couplings to the others by the heat flux, and we gave that sum's delta function a Gaussian's standard deviation of 1.4 meV, which is four spacings of the lower half of the modes. The modes have Bose–Einstein statistics, and the structure is frozen at every temperature. Anharmonicity, the long free paths of sound waves, any electrons' heat and a film's interfaces are left out.", "known_error": "It usually reads low, and it failed its check on films. For about 55 bulk oxide glasses at room temperature, it gave a median 0.8 of the measured value, and 0.65 to 1.1 for eight in ten. About a quarter of those were measured as diffusivities, which we multiplied by our own heat capacities. For 19 oxide and nitride films the median was 0.8 too, but that range was 0.5 to 1.6, and it predicted the changes between one laboratory's films no better than assuming none. In–Zn and In–Ga–Zn oxides read 0.45 to 0.75, and no oxide of Hf or Zr could be checked. Other temperatures are nearly unchecked, and the cold values can be much lower still, as Si₃N₄'s was at 100 K.", "cautions": ["Some of these results are doubtful; see the notes after them."], "at_300_k_w_per_m_k": 0.736, "along_x_y_and_z_at_300_k_w_per_m_k": [0.672, 0.745, 0.791], "by_temperature_w_per_m_k": {"100 K": 0.398, "150 K": 0.533, "200 K": 0.623, "250 K": 0.687, "300 K": 0.736, "400 K": 0.804, "500 K": 0.846, "600 K": 0.875}, "notes_on_the_results": {"cautions": ["In this cell, some interpolated modes away from Γ are imaginary, and are left out."]}}, "dielectric_response": {"method": "Perturbation theory in r²SCAN+rVV10 by our DFT code, on a shifted 2×2×2 mesh, with the ions' part from the harmonic modes at Γ. One soft mode can dominate that part in a cell.", "known_error": "These weren't themselves checked against measurements. In 356 oxide cells both constants were a median 2% above those of a method in VASP, whose static constant erred by about 25% against measured oxides. That one was 1.6 to 1.8 times too high for five of nine films with much La or Zr, and only 0.4 to 0.6 of the four highest measured constants, those of Nb₂O₅, SrTa₂O₆, LaLuO₃ and a bismuth borate.", "electronic_dielectric_constant": 2.17, "static_dielectric_constant": 5.17, "mean_born_charges_e": {"Na": 1.08, "O": -1.56, "Si": 2.98}}, "run_times": ["r²SCAN+rVV10 relaxation, perturbation theory with a field and Allen–Feldman sums in our DFT code (96 atoms): 433 s on 16 vCPUs (AMD EPYC)."]}